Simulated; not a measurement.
{"formula": "Cs3PbCe3Te8", "space_group": "R-3m", "property": "orbital make-up of the electronic states", "method": {"name": "r²SCAN+rVV10, with Löwdin's projections of the states", "program": "our DFT code", "known_error": "In our tests on 61 crystals, our DFT code and VASP agreed within 0.05 eV on a centre and 1 point on a share nine times in ten, but another choice of orbitals often changes a share by 10 to 60% of itself, and typically moves a centre by 0.1 eV, or by 0.3 for an early metal's d and 0.7 for a metal's p."}, "notes": ["Our DFT code projects the states on free atoms' orbitals, made orthogonal by Löwdin's method, and our own script averages over energy, so counts and shares are approximate.", "A shell's centre is the mean energy of the middle 80% of its filled states, over all its element's atoms, and its marks are the means around their 10% and 90% points. Its count includes its share of the bonds, so a formally empty shell has one too.", "Densities of states are of both spins, and are converged to about 5%, except beside narrow peaks and in dips. Those at the Fermi level are averaged over about 0.1 eV, so beside a steep edge they take in its tail.", "The empty d shell of Cs isn't projected on, though those of Ca, Sr and Ba are. So the other atoms' figures take in part of that weight, and can read up to about a fifth higher than they would beside one of those three.", "Most metals' empty p shells aren't projected on, so their neighbours' counts and shares take in part of that weight.", "The d shell of Ce is wide enough to take in part of the neighbours' states, so its weight in the filled states and at the Fermi level can be too high.", "These states are calculated without spin–orbit coupling, which would split Ce 4f, Cs 5p, Pb 6p and Te 5p.", "The remaining notes are on the crystal's structure and ground state.", "r²SCAN leaves the 4f electron of trivalent Ce at the Fermi level, which can make an insulator a metal. A partly filled 4f shell has several states in r²SCAN, and a calculation can end in one that is up to 0.1 eV per atom above the lowest.", "r²SCAN+rVV10 can give a metal moments that are too large, or that the real one lacks, and can choose the wrong order."], "caution": "The crystal's structure or ground state is in some doubt; see the notes after the results.", "structure": {"cell": {"a": 9.16, "c": 26.601}, "sites": [["Cs", "9d", 0.5, 0, 0.5], ["Pb", "3a", 0, 0, 0], ["Ce", "9e", 0.5, 0, 0], ["Te", "6c", 0, 0, 0.2687], ["Te", "18h", 0.1587, 0.8413, 0.602]], "relaxed_in": "r²SCAN+rVV10", "starting_structure": "a calculated one from the Alexandria database"}, "values": {"filled_shells": {"Cs 5p": {"electrons_per_atom": 6.0, "centre_eV": -8.72, "lower_mark_eV": -9.1, "upper_mark_eV": -8.6}, "Pb 6s": {"electrons_per_atom": 1.9, "centre_eV": -7.04, "lower_mark_eV": -9.8, "upper_mark_eV": -1.7}, "Pb 6p": {"electrons_per_atom": 1.8, "centre_eV": null, "lower_mark_eV": null, "upper_mark_eV": -1.1}, "Ce 5d": {"electrons_per_atom": 2.0, "centre_eV": null, "lower_mark_eV": null, "upper_mark_eV": -1.1}, "Ce 4f": {"electrons_per_atom": 1.1, "centre_eV": -0.57, "lower_mark_eV": -1.4, "upper_mark_eV": 0.0}, "Te 5s": {"electrons_per_atom": 1.7, "centre_eV": -10.15, "lower_mark_eV": -10.6, "upper_mark_eV": -9.0}, "Te 5p": {"electrons_per_atom": 4.6, "centre_eV": -1.59, "lower_mark_eV": -2.6, "upper_mark_eV": -0.6}}, "states_at_the_fermi_level_per_eV_per_atom": 0.77, "mean_states_per_eV_per_atom_in_ranges_from_the_fermi_level": {"−1.5 to 0 eV": 0.98, "−0.3 to 0 eV": 0.52, "0 to 0.3 eV": 0.22, "0 to 1.5 eV": 1.69}, "shares_at_the_fermi_level_percent": {"Ce 4f": 97, "Te 5p": 2}, "states_at_the_fermi_level_per_eV_per_atom_of_its_element": {"Pb 6s": 0.044, "Pb 6p": 0.001, "Ce 5d": 0.012, "Ce 4f": 3.73, "Te 5s": 0.0, "Te 5p": 0.034}}, "ground_state": {"method": "r²SCAN+rVV10", "program": "our DFT code", "energy_above_hull_meV_per_atom": 80, "magnetic_order": "ferromagnetic"}, "notes_on_the_results": {"notes": ["Part of Pb 6p lies far down, among the s bands, which pull its lower mark down to −9.1 eV, and can pull its centre too, which comes out at −2.81 eV, so neither is given as a value.", "Part of Ce 5d lies far down, among the s bands, which pull its lower mark down to −9.0 eV, and can pull its centre too, which comes out at −2.52 eV, so neither is given as a value.", "Energies are from the Fermi level, and states are counted down to −12 eV, or −17 for Cs 5p, Pb 6s, Pb 6p, Ce 5d, Te 5s and Te 5p. A shell may have gaps between its marks, so its centre is a mean and needn't be a level. Weight in a distant band can pull a mark far out, and the centre too.", "Within 1.5 eV of the Fermi level the density of states, per eV and atom and averaged over about 0.1 eV, is highest (3.91) at +1.20 eV. It stays above half of that from +1.12 to +1.38 eV. Unaveraged, it is under 0.002, as in a gap or a very light band, from about +0.02 to +0.32 eV.", "The remaining notes are on the crystal's structure and ground state.", "In its magnetic order, a distortion shifts atoms by up to 0.03 Å, which is averaged out in the structure that is given.", "The ground state's Fermi level lies less than 0.1 eV below a gap of about 0.3 eV, with 1 hole between them for every 15 atoms."]}, "run_times": {"this_property": ["Our DFT code, r²SCAN+rVV10 single point with density of states, 2 runs (15 atoms, 800-point k-mesh for the density of states, spin-polarised): 25 min (100 k-points) and 33 min (384 k-points) on 16 vCPUs (Intel Xeon)."]}}